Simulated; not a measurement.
{"step": "AlH3(N(CH3)3)* → AlH2(N(CH3)3)* + H*", "covered_by": "CH2CHCH2*, 3 in the cell, or 3.2 a nm²", "face": "NiAl(110)", "about": "Part of a network of reactions for the thermal atomic layer deposition of NiAl on itself. The slab was cut from the crystal at rev-vdW-DF2's lattice (a = 2.881 Å), and is 6.2 Å thick, with its lowest 50% of atoms held and Al and Ni outermost. In rev-vdW-DF2 it had the lowest surface energy of 8 endings of 5 low-index faces that aren't polar, each in its smallest cell, at chemical potentials midway between those of the film's equilibria with its two neighbouring solids. In rev-vdW-DF2's tests of this slab with Cl, CO and an adatom, a finer k-mesh than the energies' moved an energy of adsorption by up to 0.02 eV (1.2%), a wider cell (where the site was the same) by 0.01 eV (1.1%), and more held layers by 0.04 eV (2.9%), where the percentages are of those energies' mean size.", "method": "Plane-wave PAW DFT in our DFT code. rev-vdW-DF2 made the structures and vibrations, from starts that learned potentials proposed, and r²SCAN+rVV10, optB88-vdW and RPBE are single points on those structures. optB88-vdW is close kin to rev-vdW-DF2, so their agreement shows little. RPBE has no dispersion, so it binds large fragments too weakly, to the slab and to each other. A star marks what is adsorbed. Energies are electronic, with no zero-point energy unless they say so. PET-MAD ran with D3 dispersion. The slab is Al32Ni32, with its lowest 32 atoms held, in a cell of 0.94 nm² by 25 Å, with a dipole correction. Its k-mesh is 2×2 shifted for structures and 3×3 for energies, which are extrapolated from a Gaussian smearing of 0.2 eV. Each energy had a search for lower electronic states. rev-vdW-DF2's also tested for a magnet, and the other methods have spin only where it found one. In a bond or a structure the slab's atoms are marked (s) and the layer's (l), and z is from the slab's highest atom under the layer alone. Atoms count as bonded within 1.22 times the sum of their covalent radii plus 0.1 Å, and hollows of different stacking aren't told apart. Wavenumbers are with the slab held still, so by the reduced mass the stretch of a bond to one of its atoms is too low, by up to about half where that atom is much the lighter. The layer is held still too, so the stretch of a heavy atom's bond to one of its light atoms can be several times too low. The layer's copies are spectators, and whatever the equation names is added to them. Every structure has that same count, which stay whole on the slab but are arranged anew, and its energy is taken against the layer alone, as its own search arranged it, which needn't be the lowest way. What is added can squeeze the spectators into the rest of a small cell, which can cost more than on a wide face at this coverage. Only a metal atom that is added, bare or in a complex, may bond to spectators, and not if one of its ligands is their like. Any other bond to one counts as another species, and so as another step. Whether such a layer would form, or last at a process's temperature, isn't tested here. Each reactant and product is at its lowest found, in a cell of its own with the whole layer. But AlH3(N(CH3)3)* was sought by landing the free molecule, so a lower form may lie behind a barrier. A path may pass through such a form, and the values still count from the given one.", "the_layer_alone_in_rev-vdW-DF2": {"copies_by_their_bonds": {"C to 1 Ni (×3)": 2, "C to 1 Al; C to 1 Ni (×2)": 1}}, "search": "The learned potential PET-MAD began 18 scans and 40 guesses with the bonds half made, tried tops in 64 further arrangements of the spectators, and refined the lowest. DFT tried 3 of its lowest paths, and a lower one may exist. Moves between sites, of the spectators too, are taken to be faster than the step.", "known_errors": ["Against 15 barriers of small molecules on Ru, Rh, Ir and NiAl, derived from measurements (three are those of functionals that match molecular beams, one of them RPBE), the mean absolute error was 0.41 eV (46% of the mean size) in rev-vdW-DF2, 0.50 (55%) in r²SCAN+rVV10, 0.35 (39%) in optB88-vdW and 0.16 (18%) in RPBE. On average rev-vdW-DF2 put the 7 from the gas 0.56 eV (77%) too low, the 5 splittings on the surface 0.29 eV (31%) too low and the 3 recombinations 0.28 eV (22%) too high. In rev-vdW-DF2, 29 differences between them of over 0.2 eV (0.87 on average) were 58% off, and 86% had the right sign. So rev-vdW-DF2 missed our pass mark (0.2 eV and 25%, with differences under 50% off and 85% right in sign). RPBE met it. Trends between faces are barely tested. No measured case had a halogen, a precursor or a large ligand, or was on Mo or a silicide.", "In all 26 whole reactions that were checked against tabulated enthalpies (of metal halides, carbonyls and RuO₄), all four methods put the way from the gaseous precursor to the film too far uphill, by a mean 1.6 to 1.9 eV a molecule (47% to 57% of the mean size). Their spread doesn't show this error, and how it's shared among the steps is unknown.", "That check is of clean faces. Among spectators only two values were checked, water's binding among O on Ru and CO's barrier to burning among O on Rh (with 0.44 of a layer, against the measured 0.5), and the mean absolute error was 0.18 eV (20% of the mean size) in rev-vdW-DF2, 0.33 (37%) in r²SCAN+rVV10, 0.18 (21%) in optB88-vdW and 0.27 (30%) in RPBE. These are too few for a pass.", "A lower arrangement may exist. A fragment that is no step's reactant has seldom had such a start.", "Of 161 random states and tops on covered faces, a search twice as long from another seed found one lower by over 0.1 eV for 29 (18%), by 1.12 eV at most, and only a higher one for 25. It found one for 1 of the 2 that had none.", "In 14 random cases with no spin in the narrower cells, VASP's r²SCAN+rVV10 gave the saddles' heights over their two ends within 0.008 eV of this program's on average (1.0% of their mean size), and 0.04 eV at worst."], "outcome": "The top is a saddle that was converged on DFT's forces, with a negative curvature along its mode. DFT relaxations from its two sides gave the structures before and after it. Those could stop at 0.05 eV/Å, so either may be a shelf and no true minimum.", "top_above_the_reactants_eV": {"covered": {"rev-vdW-DF2": 0.14, "r²SCAN+rVV10": 0.12, "optB88-vdW": 0.16, "RPBE": 0.18, "range": "0.06 eV, 40% of their mean size (0.04 eV without RPBE)"}, "clean": {"rev-vdW-DF2": 0.1, "r²SCAN+rVV10": 0.09, "optB88-vdW": 0.12, "RPBE": 0.1}}, "top_above_the_free_molecule_eV": {"covered": {"rev-vdW-DF2": -1.36, "r²SCAN+rVV10": -1.73, "optB88-vdW": -1.28, "RPBE": 0.09, "range": "1.82 eV, 163% of their mean size (0.45 eV without RPBE)", "signs": "differ, but only by RPBE's"}, "clean": {"rev-vdW-DF2": -1.85, "r²SCAN+rVV10": -2.26, "optB88-vdW": -1.71, "RPBE": -0.95}}, "rise_of_the_top_from_the_clean_face_eV": {"rev-vdW-DF2": 0.48, "r²SCAN+rVV10": 0.52, "optB88-vdW": 0.44, "RPBE": 1.05, "range": "0.61 eV, 98% of their mean size (0.08 eV without RPBE)", "signs": "agree"}, "entrance": "PET-MAD pressed the molecule through the layer onto the slab and lifted it off in several ways, and DFT relaxed only the highest point of the lowest one or two, with the height of its centre held and springs that keep its bonds from stretching far, which can raise it. A point whose layer then moved by over 0.8 Å is passed over, so the easiest way in may be lower. It lay 3.4 Å from the slab, and at -0.30 eV against the free molecule in rev-vdW-DF2. So no clear barrier over the gas was seen, but the potential may hide one further in.", "rates": {"about": "By transition-state theory, at kT/h over the highest in free energy of the top and the two sides, with no tunnelling, diffusion or count of equivalent paths. Where two fragments meet, a constant is per site, and is to be multiplied by both coverages. The adsorbate's atoms vibrate harmonically on a rigid slab, with imaginary modes and those under 50 cm⁻¹ raised to that, which understates the entropy of what is loosely bound. They leave out the layer's own vibrations and the entropy of its arrangements. The products apart have no energy here, so no rise to them is counted.", "°C": [200, 300, 400], "forward": {"rev-vdW-DF2_zero_point_change_to_the_top_eV": -0.03, "rev-vdW-DF2_prefactor_over_the_top_at_300_°C_per_s": "5.8e+12", "log10_rate_constant_per_s": {"rev-vdW-DF2": [11.6, 11.8, 12.0], "r²SCAN+rVV10": [11.7, 11.9, 12.1], "optB88-vdW": [11.3, 11.6, 11.8], "RPBE": [11.1, 11.4, 11.7], "range": [0.6, 0.5, 0.4], "range_without_RPBE": [0.4, 0.3, 0.3]}}, "from_the_gas": {"about": "Of an ideal gas that is trapped at every collision, and then either leaves or takes this step, on 15 sites a nm². It assumes a free way to where the path begins, which may be a ready hole in the layer, so the real chance may be orders of magnitude lower.", "collisions_per_site_and_s_at_10_Pa": [8600.0, 7800.0, 7200.0], "log10_chance_per_collision_if_the_way_in_is_free": {"rev-vdW-DF2": [0.0, 0.0, 0.0], "r²SCAN+rVV10": [0.0, 0.0, 0.0], "optB88-vdW": [0.0, 0.0, 0.0], "RPBE": [-6.6, -6.3, -6.1], "range": [6.6, 6.3, 6.1], "range_without_RPBE": [0.0, 0.0, 0.0]}}}, "in_rev-vdW-DF2": {"apart": {"AlH3(N(CH3)3)*": "Al to 2 Al and 2 Ni; H to 1 Al; H to 1 Ni (×2)", "H*": "H to 1 Al and 2 Ni"}, "along_the_path": {"before": {"eV_against_the_top_on_the_structures_mesh": -0.16, "parting_Al1–H17_Å": 1.77, "bonded": "Al to 2 Al and 2 Ni; H to 1 Al; H to 1 Ni (×2)"}, "top": {"eV_against_the_top_on_the_structures_mesh": 0.0, "parting_Al1–H17_Å": 2.47, "bonded": "Al to 2 Al and 2 Ni; H to 1 Al; H to 1 Ni; H to 1 Al and 1 Ni"}, "after": {"eV_against_the_top_on_the_structures_mesh": -0.07, "parting_Al1–H17_Å": 2.83, "bonded": "Al to 2 Al and 2 Ni; H to 1 Al; H to 1 Ni; H to 1 Al and 2 Ni"}}, "at_the_top": {"bonds_to_the_slab_Å": {"Al1–Ni(s)": [2.31, 2.38], "Al1–Al(s)": [2.61, 2.94], "H15–Al(s)": [1.89], "H16–Ni(s)": [1.63], "H17–Ni(s)": [1.56], "H17–Al(s)": [1.91]}, "own_bonds_Å": {"Al1–N6": 2.07, "C2–N6": 1.49, "N6–C7": 1.48, "N6–C11": 1.49, "Al1–H15": 1.71, "Al1–H16": 1.74}, "bader_charge_e": 0.05, "bader_charges_e": {"Al1": 1.89, "C2": 0.27, "N6": -1.13, "C7": 0.28, "C11": 0.28}, "work_function_eV": {"the_layer_alone": 3.77, "with_it": 2.28}, "wavenumbers_cm-1": "351i 59 78 82 135 163 174 253 264 279 301 317 375 411 420 433 505 663 695 798 945 974 985 1032 1077 1084 1161 1212 1223 1226 1384 1388 1421 1423 1434 1436 1437 1447 1453 1456 1465 1562 2922 2923 2929 3006 3009 3010 3042 3043 3045", "to_the_nearest_spectators_Å": ["H16–H(l) 2.02", "H9–H(l) 2.08", "H10–H(l) 2.18"], "structure_Å": "Al1 0.00 0.00 1.64; C2 1.29 0.93 4.04; H3 1.27 1.93 3.58; H4 2.14 0.37 3.64; H5 1.38 1.03 5.13; N6 0.03 0.21 3.70; C7 -1.13 0.96 4.24; H8 -1.03 1.08 5.33; H9 -1.18 1.95 3.77; H10 -2.05 0.41 4.02; C11 0.07 -1.14 4.33; H12 -0.86 -1.68 4.08; H13 0.92 -1.70 3.93; H14 0.16 -1.04 5.42; H15 1.40 -0.98 1.72; H16 -1.16 -1.28 1.45; H17 1.66 1.66 0.90; Al(s) 1.50 -1.16 -0.16; Al(s) -1.91 1.31 -0.18; Ni(s) -1.09 -1.10 -0.17; Ni(s) 0.58 1.31 -0.17; Al(s) 3.10 1.15 -0.25; H(l) -2.00 -2.86 2.40; H(l) -1.53 3.31 2.23; H(l) -3.00 1.17 2.20"}}, "run_times": ["a search for a fragment's layers with the learned potential PET-MAD (144 atoms): 3,710 s on 16 vCPUs (Intel Xeon).", "anneals by molecular dynamics, and relaxations with a learned potential, and not DFT (88 atoms): 107 s on one shared H100.", "relaxations with a learned potential, and not DFT (88 atoms): 1 s on one shared H100.", "rev-vdW-DF2 relaxation of a slab in our DFT code, 4 runs (88 atoms): 68 to 156 s each on 16 vCPUs (AMD EPYC).", "rev-vdW-DF2 single point on a slab in our DFT code, with a search for lower electronic states, 3 runs (88 to 105 atoms): 23 to 405 s each on 16 vCPUs (AMD EPYC, Intel Xeon).", "a search for a fragment's poses with the learned potential PET-MAD (81 atoms): 918 s on 16 vCPUs (AMD EPYC).", "a search for a step's saddles with the learned potential PET-MAD, 2 runs (81 to 105 atoms): 377 to 1,119 s each on 16 vCPUs (AMD EPYC).", "a search for a fragment's poses among spectators with the learned potential PET-MAD (105 atoms): 1,129 s on 16 vCPUs (Intel Xeon).", "rev-vdW-DF2 search for a saddle and its ends in our DFT code, with the learned potential PET-MAD choosing the steps (105 atoms): 841 s on 16 vCPUs (AMD EPYC).", "r²SCAN+rVV10 single point on a slab in our DFT code, with a search for lower electronic states, 2 runs (88 to 105 atoms): 108 to 131 s each on 16 vCPUs (AMD EPYC).", "optB88-vdW single point on a slab in our DFT code, with a search for lower electronic states, 2 runs (88 to 105 atoms): 42 to 89 s each on 16 vCPUs (AMD EPYC, Intel Xeon).", "RPBE single point on a slab in our DFT code, with a search for lower electronic states, 2 runs (88 to 105 atoms): 33 to 98 s each on 16 vCPUs (AMD EPYC, Intel Xeon).", "rev-vdW-DF2 force constants of an adsorbate by finite differences in our DFT code, 3 runs (105 atoms): 263 to 842 s each on 16 vCPUs (AMD EPYC, Intel Xeon)."]}